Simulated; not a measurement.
{"formula": "CaCo2AsN", "space_group": "Cmcm", "property": "magnetic moments under pressure", "method": {"name": "r²SCAN, from cells of slightly less and more volume with the shape and atoms relaxed, at 0 K", "program": "dft", "known_error": "In our tests of r²SCAN on three strongly magnetic metals, the net moment's fall with pressure was within 12% of the measured one in two of them, but three times too small in YFe₂, and in 29 crystals whose d ln m/d ln V was 1 or more, another meta-GGA found no magnetic order in half, and typically differed by a factor of two in the rest."}, "notes": ["The remaining notes are on the crystal's structure and ground state.", "r²SCAN can give a metal moments that are too large, or that the real one lacks, and can choose the wrong order."], "values": {"log_moment_slope_with_log_volume": 2.26, "hydrostatic_bulk_modulus_GPa": 111}, "structure": {"cell": {"a": 3.655, "b": 10.924, "c": 6.816}, "sites": [["Ca", "4c", 0, 0.4594, 0.25], ["Co", "8f", 0, 0.1593, 0.0507], ["As", "4c", 0, 0.7328, 0.25], ["N", "4a", 0, 0, 0]], "relaxed_in": "r²SCAN", "starting_structure": "a calculated one, made by putting other elements into a structure from the Materials Project or the Crystallography Open Database and relaxing it with the learned potential PET-OMat"}, "ground_state": {"method": "r²SCAN", "program": "dft", "energy_above_hull_meV_per_atom": 0, "magnetic_order": "antiferromagnetic"}, "notes_on_the_results": {"notes": ["With 2% less and more volume (steps of 0.02 in ln V), and the shape and atoms relaxed, in the same magnetic order, the pressure changes by +2.35 and −2.08 GPa, which is a bulk modulus of 111 GPa. Each 1% of volume changes a by 0.36%, b by 0.37% and c by 0.27%.", "The integral of the spin density's size, which is 0.62 μB per atom, changes by −4.53% when squeezed and by +4.50% when stretched, so d ln m/d ln V is 2.26."]}, "run_times": {"this_property": ["r²SCAN relaxation in a fixed cell, 8 runs (20 atoms, 336 k-points, spin-polarised): from 41 s (2 steps) to 79 s (4 steps) on 16 vCPUs, summing to 7.7 min."]}}